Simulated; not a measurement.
{"step": "NHCHCHN* → NCHCHN* + H*", "face": "NiAl(110)", "about": "Part of a network of reactions for the thermal atomic layer deposition of NiAl on itself. The slab was cut from the crystal at rev-vdW-DF2's lattice (a = 2.881 Å), and is 6.2 Å thick, with its lowest 50% of atoms held and Al and Ni outermost. In rev-vdW-DF2 it had the lowest surface energy of 8 endings of 5 low-index faces that aren't polar, each in its smallest cell, at chemical potentials midway between those of the film's equilibria with its two neighbouring solids. In rev-vdW-DF2's tests of this slab with Cl, CO and an adatom, a finer k-mesh than the energies' moved an energy of adsorption by up to 0.02 eV (1.2%), a wider cell (where the site was the same) by 0.01 eV (1.1%), and more held layers by 0.04 eV (2.9%), where the percentages are of those energies' mean size.", "method": "Plane-wave PAW DFT in our DFT code. rev-vdW-DF2 made the structures and vibrations, from starts that learned potentials proposed, and r²SCAN+rVV10, optB88-vdW and RPBE are single points on those structures. optB88-vdW is close kin to rev-vdW-DF2, so their agreement shows little, and RPBE has no dispersion, so it binds large fragments too weakly. A star marks what is adsorbed. Each fragment is alone in its cell on a clean face, where a film that grows is crowded and rough. Energies are electronic, with no zero-point energy unless they say so. The slab is Al32Ni32, with its lowest 32 atoms held, in a cell of 0.94 nm² by 22.5 Å, with a dipole correction. Its k-mesh is 2×2 shifted for structures and 3×3 for energies, which are extrapolated from a Gaussian smearing of 0.2 eV. Each energy had a search for lower electronic states. rev-vdW-DF2's also tested for a magnet, and the other methods have spin only where it found one. Wavenumbers are with the slab held still, so by the reduced mass the stretch of a bond to one of its atoms is too low, by up to about half where that atom is much the lighter. Reactants and products are each at their lowest found, and apart, from runs that aren't among those timed here. Atoms count as bonded within 1.22 times the sum of their covalent radii plus 0.1 Å, and hollows of different stacking aren't told apart.", "search": "The learned potential PET-MAD began 18 scans and 40 guesses with the bonds half made, and refined the lowest, which it also tried at 24 other places. Another learned potential climbed from 32 copies of the lowest tops. DFT tried 3 of the lowest paths, and a lower one may exist. Moves between sites and conformers are taken to be faster than the step. One calculator jumped between all these structures, which is the likely cause of any warning on its trajectory's energy.", "known_errors": ["Against 15 barriers of small molecules on Ru, Rh, Ir and NiAl, derived from measurements (three are those of functionals that match molecular beams, one of them RPBE), the mean absolute error was 0.41 eV (46% of the mean size) in rev-vdW-DF2, 0.50 (55%) in r²SCAN+rVV10, 0.35 (39%) in optB88-vdW and 0.16 (18%) in RPBE. On average rev-vdW-DF2 put the 7 from the gas 0.56 eV (77%) too low, the 5 splittings on the surface 0.29 eV (31%) too low and the 3 recombinations 0.28 eV (22%) too high. In rev-vdW-DF2, 29 differences between them of over 0.2 eV (0.87 on average) were 58% off, and 86% had the right sign. So rev-vdW-DF2 missed our pass mark (0.2 eV and 25%, with differences under 50% off and 85% right in sign). RPBE met it. Trends between faces are barely tested. No measured case had a halogen, a precursor or a large ligand, or was on Mo or a silicide.", "A random 162 steps were searched again on PET-MAD alone, about three times as hard and from another seed. In rev-vdW-DF2 its top was over 0.1 eV lower (about 14% of a typical barrier) in 24, and that much higher in 11. Only 10 of the lower ones were converged saddles that lead to the products, and those were at most 0.5 eV lower.", "As a test of the program alone, VASP made r²SCAN+rVV10 single points on the same structures for 1099 steps of smaller fragments without spin. Its barriers differed from our DFT code's by a mean 0.004 eV (0.6% of their mean size), and by at most 0.03."], "outcome": "The top is a saddle that was converged on DFT's forces, with a negative curvature along its mode. DFT relaxations from its two sides gave the structures before and after it. Those could stop at 0.05 eV/Å, so either may be a shelf and no true minimum.", "top_above_the_reactants_eV": {"rev-vdW-DF2": 1.08, "r²SCAN+rVV10": 1.06, "optB88-vdW": 1.1, "RPBE": 1.2, "range": "0.14 eV, 13% of their mean size (0.04 eV without RPBE)"}, "reaction_energy_eV": {"rev-vdW-DF2": -0.09, "r²SCAN+rVV10": -0.2, "optB88-vdW": -0.1, "RPBE": 0.09, "range": "0.29 eV, 242% of their mean size (0.11 eV without RPBE)", "signs": "differ, but only by RPBE's"}, "rates": {"about": "By transition-state theory, at kT/h over the highest in free energy of the top and the two sides, with no tunnelling, diffusion or count of equivalent paths. Where two fragments meet, a constant is per site, and is to be multiplied by both coverages. The adsorbate's atoms vibrate harmonically on a rigid slab, with imaginary modes and those under 50 cm⁻¹ raised to that, which understates the entropy of what is loosely bound.", "°C": [200, 300, 400], "forward": {"rev-vdW-DF2_zero_point_change_to_the_top_eV": -0.2, "rev-vdW-DF2_prefactor_over_the_top_at_300_°C_per_s": "3.6e+12", "log10_rate_constant_per_s": {"rev-vdW-DF2": [3.2, 4.9, 6.0], "r²SCAN+rVV10": [3.4, 5.0, 6.2], "optB88-vdW": [2.9, 4.6, 5.9], "RPBE": [1.9, 3.8, 5.1], "range": [1.5, 1.2, 1.1], "range_without_RPBE": [0.5, 0.4, 0.3]}}, "backward": {"rev-vdW-DF2_zero_point_change_to_the_top_eV": -0.05, "rev-vdW-DF2_prefactor_over_the_top_at_300_°C_per_s": "1.1e+13", "log10_rate_constant_per_s": {"rev-vdW-DF2": [1.0, 3.1, 4.7], "r²SCAN+rVV10": [0.0, 2.3, 4.0], "optB88-vdW": [0.7, 2.9, 4.4], "RPBE": [1.6, 3.7, 5.1], "range": [1.6, 1.4, 1.1], "range_without_RPBE": [1.0, 0.8, 0.7]}}}, "in_rev-vdW-DF2": {"apart": {"NHCHCHN*": "N to 2 Al and 2 Ni; N to 1 Al", "H*": "H to 1 Al and 2 Ni", "NCHCHN*": "N to 2 Al and 1 Ni (×2)"}, "along_the_path": {"before": {"eV_against_the_top_on_the_structures_mesh": -1.05, "parting_N6–H7_Å": 1.02, "bonded": "N to 2 Al and 1 Ni; N to 1 Al and 1 Ni"}, "top": {"eV_against_the_top_on_the_structures_mesh": 0.0, "parting_N6–H7_Å": 1.32, "bonded": "N to 2 Al and 1 Ni (×2); H to 1 Al and 1 Ni"}, "after": {"eV_against_the_top_on_the_structures_mesh": -1.18, "parting_N6–H7_Å": 3.26, "bonded": "N to 2 Al and 1 Ni (×2); H to 1 Al and 2 Ni"}}, "at_the_top": {"bonds_to_the_slab_Å": {"N1–Al(s)": [1.91, 1.92], "N1–Ni(s)": [2.04], "N6–Al(s)": [1.99, 2.03], "N6–Ni(s)": [2.18], "H7–Ni(s)": [1.76], "H7–Al(s)": [2.01]}, "own_bonds_Å": {"N1–C2": 1.38, "C2–H3": 1.1, "C2–C4": 1.38, "C4–H5": 1.09, "C4–N6": 1.4, "N6–H7": 1.32}, "bader_charge_e": -2.28, "bader_charges_e": {"N1": -1.69, "C2": 0.41, "H3": 0.04, "C4": 0.35, "H5": 0.05, "N6": -1.52, "H7": 0.07}, "work_function_eV": {"clean": 4.89, "with_it": 4.37}, "d_band_centre_of_the_bonded_atoms_when_clean_eV": -1.53, "largest_move_of_a_slab_atom_Å": 0.17, "wavenumbers_cm-1": "1110i 121 221 244 314 352 395 504 570 710 747 822 858 1032 1126 1152 1177 1337 1411 3035 3074", "structure_Å": "N1 0.00 0.00 1.14; C2 0.13 0.67 2.34; H3 -0.46 0.36 3.21; C4 0.98 1.76 2.41; H5 1.11 2.34 3.33; N6 1.68 2.10 1.25; H7 2.77 1.38 1.05; Al(s) -0.40 -1.60 0.17; Al(s) 1.27 0.71 -0.12; Ni(s) -1.35 0.81 -0.16; Al(s) 2.94 3.21 0.11; Ni(s) 0.45 3.19 -0.17; Ni(s) 3.82 0.76 -0.21"}}, "run_times": ["a search for a fragment's poses with the learned potential PET-MAD (71 atoms): 448 s on 16 vCPUs (Intel Xeon).", "a search for a step's saddles with the learned potential PET-MAD (71 atoms): 882 s on 16 vCPUs (AMD EPYC).", "rev-vdW-DF2 search for a saddle and its ends in our DFT code, with the learned potential PET-MAD choosing the steps (71 atoms): 683 s on 16 vCPUs (AMD EPYC).", "rev-vdW-DF2 relaxation of a slab in our DFT code (64 atoms): 23 s on 16 vCPUs (AMD EPYC).", "rev-vdW-DF2 single point on a slab in our DFT code, with a search for lower electronic states, 3 runs (64 to 71 atoms): 11 to 245 s each on 16 vCPUs (AMD EPYC).", "r²SCAN+rVV10 single point on a slab in our DFT code, with a search for lower electronic states, 2 runs (64 to 71 atoms): 71 to 155 s each on 16 vCPUs (AMD EPYC).", "optB88-vdW single point on a slab in our DFT code, with a search for lower electronic states, 2 runs (64 to 71 atoms): 18 to 33 s each on 16 vCPUs (AMD EPYC).", "RPBE single point on a slab in our DFT code, with a search for lower electronic states, 2 runs (64 to 71 atoms): 17 to 42 s each on 16 vCPUs (AMD EPYC).", "searches for saddles and their ends with a learned potential, and not DFT (71 atoms): 8 s on one shared H100.", "rev-vdW-DF2 force constants of an adsorbate by finite differences in our DFT code, 2 runs (71 atoms): 237 to 348 s each on 16 vCPUs (AMD EPYC)."]}